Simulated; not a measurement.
{"formula": "C12H22CdCl2N4S2", "space_group": "P-1", "property": "electric field gradients and quadrupole couplings", "method": {"name": "r²SCAN+rVV10", "program": "dft", "known_error": "In our tests on 74 crystals, 83 quadrupole couplings of various elements lay typically 10% from the measured ones, and within 25% four times in five, though small ones can be far off."}, "notes": ["The gradients are for atoms at rest. Vzz is the tensor's principal value of largest size. A coupling is the size of eQVzz/h, for the isotope's tabulated quadrupole moment Q (Stone, IAEA, INDC(NDS)-0833, 2021). A site's number counts its element's sites in the structure's order.", "Our tests had no ²H, and no ¹⁴N in a molecule. Where water or a CH₃, NH₃ or NH₄ group turns, a measured coupling is an average, and can be far smaller.", "The remaining notes are on the crystal's structure and ground state.", "The gap in r²SCAN+rVV10 is typically 20 to 30% too narrow, by our tests."], "caution": "Some of these results are doubtful; see the notes after them.", "structure": {"cell": {"a": 5.818, "b": 8.877, "c": 9.074, "alpha": 76.7, "beta": 77.91, "gamma": 88.85}, "sites": [["N", "2i", 0.2577, 0.9516, 0.1688], ["N", "2i", 0.2606, 0.2644, 0.2323], ["H", "2i", 0.0648, 0.5055, 0.748], ["H", "2i", 0.0404, 0.2322, 0.6152], ["H", "2i", 0.1228, 0.7426, 0.5308], ["H", "2i", 0.1098, 0.2337, 0.2004], ["H", "2i", 0.1454, 0.6398, 0.2377], ["H", "2i", 0.2071, 0.078, 0.4247], ["H", "2i", 0.2651, 0.4814, 0.4761], ["H", "2i", 0.2928, 0.4697, 0.0609], ["H", "2i", 0.4113, 0.2226, 0.427], ["H", "2i", 0.4012, 0.2145, 0.1737], ["H", "2i", 0.4693, 0.4626, 0.2], ["Cd", "1a", 0, 0, 0], ["C", "2i", 0.048, 0.2828, 0.4931], ["C", "2i", 0.0929, 0.4584, 0.4518], ["C", "2i", 0.1061, 0.5158, 0.2778], ["C", "2i", 0.2402, 0.2026, 0.4018], ["C", "2i", 0.295, 0.436, 0.1839], ["C", "2i", 0.4297, 0.8801, 0.173], ["S", "2i", 0.3372, 0.2235, 0.8177], ["Cl", "2i", 0.2029, 0.7848, 0.8725]], "relaxed_in": "r²SCAN+rVV10", "starting_structure": "a measured one from the Crystallography Open Database"}, "values": {"sites": {"N1": {"Vzz_1e21_V_per_m2": -3.84, "asymmetry": 0.21, "isotope": "14N", "quadrupole_coupling_size_MHz": 1.9, "highest_NQR_line_MHz": 1.53}, "N2": {"Vzz_1e21_V_per_m2": -1.91, "asymmetry": 1.0, "isotope": "14N", "quadrupole_coupling_size_MHz": 0.945, "highest_NQR_line_MHz": 0.944}, "H1": {"Vzz_1e21_V_per_m2": 2.67, "asymmetry": 0.02, "isotope": "2H", "quadrupole_coupling_size_MHz": 0.185, "highest_NQR_line_MHz": 0.139}, "H2": {"Vzz_1e21_V_per_m2": 2.76, "asymmetry": 0.04, "isotope": "2H", "quadrupole_coupling_size_MHz": 0.191, "highest_NQR_line_MHz": 0.145}, "H3": {"Vzz_1e21_V_per_m2": 2.68, "asymmetry": 0.03, "isotope": "2H", "quadrupole_coupling_size_MHz": 0.185, "highest_NQR_line_MHz": 0.14}, "H4": {"Vzz_1e21_V_per_m2": 2.54, "asymmetry": 0.03, "isotope": "2H", "quadrupole_coupling_size_MHz": 0.176, "highest_NQR_line_MHz": 0.133}, "H5": {"Vzz_1e21_V_per_m2": 2.76, "asymmetry": 0.03, "isotope": "2H", "quadrupole_coupling_size_MHz": 0.19, "highest_NQR_line_MHz": 0.144}, "H6": {"Vzz_1e21_V_per_m2": 2.71, "asymmetry": 0.05, "isotope": "2H", "quadrupole_coupling_size_MHz": 0.188, "highest_NQR_line_MHz": 0.143}, "H7": {"Vzz_1e21_V_per_m2": 2.6, "asymmetry": 0.03, "isotope": "2H", "quadrupole_coupling_size_MHz": 0.179, "highest_NQR_line_MHz": 0.136}, "H8": {"Vzz_1e21_V_per_m2": 2.7, "asymmetry": 0.06, "isotope": "2H", "quadrupole_coupling_size_MHz": 0.187, "highest_NQR_line_MHz": 0.143}, "H9": {"Vzz_1e21_V_per_m2": 2.68, "asymmetry": 0.06, "isotope": "2H", "quadrupole_coupling_size_MHz": 0.185, "highest_NQR_line_MHz": 0.142}, "H10": {"Vzz_1e21_V_per_m2": 2.88, "asymmetry": 0.05, "isotope": "2H", "quadrupole_coupling_size_MHz": 0.199, "highest_NQR_line_MHz": 0.151}, "H11": {"Vzz_1e21_V_per_m2": 2.67, "asymmetry": 0.05, "isotope": "2H", "quadrupole_coupling_size_MHz": 0.184, "highest_NQR_line_MHz": 0.141}, "Cd": {"Vzz_1e21_V_per_m2": 6.41, "asymmetry": 0.26}, "C1": {"Vzz_1e21_V_per_m2": -0.93, "asymmetry": 0.69}, "C2": {"Vzz_1e21_V_per_m2": -0.21, "asymmetry": 0.42}, "C3": {"Vzz_1e21_V_per_m2": -0.74, "asymmetry": 0.87}, "C4": {"Vzz_1e21_V_per_m2": 3.69, "asymmetry": 0.11}, "C5": {"Vzz_1e21_V_per_m2": 3.76, "asymmetry": 0.14}, "C6": {"Vzz_1e21_V_per_m2": -3.42, "asymmetry": 0.11}, "S": {"Vzz_1e21_V_per_m2": 20.7, "asymmetry": 0.2, "isotope": "33S", "quadrupole_coupling_size_MHz": 34.7, "highest_NQR_line_MHz": 17.4}, "Cl": {"Vzz_1e21_V_per_m2": 6.02, "asymmetry": 0.69, "Vzz_axis": "at 79° to the line to its nearest atom, an H", "isotope": "35Cl", "quadrupole_coupling_size_MHz": 11.9, "highest_NQR_line_MHz": 6.4}}}, "ground_state": {"method": "r²SCAN+rVV10", "program": "dft", "energy_above_hull_meV_per_atom": 141, "magnetic_order": "none"}, "notes_on_the_results": {"notes": ["By Löwdin's projections, Cl's p orbital along the axis of Vzz holds 1.86 electrons, and the two across it 1.92 each on average. These counts move charge from anions to cations, so they compare only between sites with like neighbours, and to about 0.03 electron. In our tests an imbalance of under 0.2 electron followed the gradient poorly.", "Where the asymmetry is near 1, Vzz's sign and axis say little."]}, "run_times": {"this_property": ["r²SCAN+rVV10 single point with electric field gradients (43 atoms, 96 k-points): 16 s on 16 vCPUs (AMD EPYC).", "r²SCAN+rVV10 single point (43 atoms, 96 k-points): 26 s on 16 vCPUs (AMD EPYC).", "Together these used 11 vCPU-minutes."]}}